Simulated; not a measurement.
{"series": "On ScF₃(100) at its sixfold site, one Sc atom takes one Cl after another", "what_changes": "their number", "about": "These values are gathered from the members' own records, and the series may have further members that aren't given here. A pair of members is compared in the methods that have both. The methods disagree on it if two put it in opposite orders, each by more than any stated margin, and it's otherwise too close to tell if one is within that margin. Signs are counted likewise. A percentage is null where the mean size is within the margin. Agreement between methods doesn't show that they're right.", "quantities": [{"quantity": "the energy to take up the last ligand from its acid, in eV", "methods_and_checks": ["A model of a step in thermal atomic layer etching. Materials and reagents are varied systematically, so this pair needn't be a known or workable etch. Each value is the energy of its equation's right side less the left, so a large positive one is a very unfavourable step. What isn't in square brackets is a gas. Each gas is the one written molecule, though some would condense or form dimers, as those of Al and Ga do strongly. Plane-wave PAW DFT, with no zero-point terms. Learned potentials proposed the structures, r²SCAN+rVV10 converged them, and any other method is a single point on those. RPBE has no dispersion term, so can put a state that dispersion binds, as it does a large adsorbed molecule, far too high. This sort missed our check against the temperatures at which chlorosilanes and TiCl₄ begin to etch fluoride powders, which tests only an order. Over 17 cases, the energy of an atom's whole removal from one flat face in r²SCAN+rVV10 put 28 of 38 like pairs (74%) in the measured order, where the mark was 75% and chance gives 50%. Those cases rest on seven slabs, and no other ligand or sort of surface was tested. With two or more ligands on the atom, one search alone can miss a far lower form. "], "members": [{"member": "1", "note": "[surface] + HCl → [Sc with 1 Cl] + HF. Its own record lists a doubt.", "r²SCAN+rVV10": 0.04, "HSE06-D3(BJ)": 0.04, "rev-vdW-DF2": 0.13, "RPBE": 0.32, "ωB97M-V": -0.02}, {"member": "2", "note": "[Sc with 1 Cl] + HCl → [Sc with 2 Cl] + HF. Its own record lists a doubt.", "r²SCAN+rVV10": 0.04, "HSE06-D3(BJ)": 0.08, "rev-vdW-DF2": 0.21, "RPBE": 0.61, "ωB97M-V": 0.03}, {"member": "3", "note": "[Sc with 2 Cl] + HCl → [Sc with 3 Cl] + HF. By a learned potential, the surface with 3 Cl on its Sc atom and 3 F fewer is metastable by about 0.4 eV. Its own record lists a doubt.", "r²SCAN+rVV10": 0.6, "HSE06-D3(BJ)": 0.51, "rev-vdW-DF2": 0.63, "RPBE": 0.86, "ωB97M-V": 0.65}], "agreement": {"margin": 0.03, "all methods but RPBE": {"on_each_member's_sign": {"agree": 1, "disagree": 0, "too_close_to_tell": 2}, "on_each_pair's_order": {"agree": 2, "disagree": 0, "too_close_to_tell": 1}}, "all methods": {"on_each_member's_sign": {"agree": 1, "disagree": 0, "too_close_to_tell": 2}, "on_each_pair's_order": {"agree": 2, "disagree": 0, "too_close_to_tell": 1}}, "HSE06-D3(BJ) against r²SCAN+rVV10": {"on_each_member's_sign": {"agree": 3, "disagree": 0}, "on_each_pair's_order": {"agree": 2, "disagree": 0, "too_close_to_tell": 1}, "mean_difference": -0.0167, "mean_absolute_difference_as_percent_of_the_mean_size": 19.1, "mean_absolute_difference_in_changes_between_members_as_percent_of_their_mean_size": 23.2}, "rev-vdW-DF2 against r²SCAN+rVV10": {"on_each_member's_sign": {"agree": 3, "disagree": 0}, "on_each_pair's_order": {"agree": 2, "disagree": 0, "too_close_to_tell": 1}, "mean_difference": 0.0967, "mean_absolute_difference_as_percent_of_the_mean_size": 42.6, "mean_absolute_difference_in_changes_between_members_as_percent_of_their_mean_size": 25.0}, "ωB97M-V against r²SCAN+rVV10": {"on_each_member's_sign": {"agree": 1, "disagree": 0, "too_close_to_tell": 2}, "on_each_pair's_order": {"agree": 2, "disagree": 0, "too_close_to_tell": 1}, "mean_difference": -0.00667, "mean_absolute_difference_as_percent_of_the_mean_size": 17.6, "mean_absolute_difference_in_changes_between_members_as_percent_of_their_mean_size": 19.6}, "RPBE against r²SCAN+rVV10": {"on_each_member's_sign": {"agree": 3, "disagree": 0}, "on_each_pair's_order": {"agree": 2, "disagree": 0, "too_close_to_tell": 1}, "mean_difference": 0.37, "mean_absolute_difference_as_percent_of_the_mean_size": 163.2, "mean_absolute_difference_in_changes_between_members_as_percent_of_their_mean_size": 55.4}}}, {"quantity": "the energy for the atom to leave with its ligands, in eV", "methods_and_checks": ["A model of a step in thermal atomic layer etching. Materials and reagents are varied systematically, so this pair needn't be a known or workable etch. Each value is the energy of its equation's right side less the left, so a large positive one is a very unfavourable step. What isn't in square brackets is a gas. Each gas is the one written molecule, though some would condense or form dimers, as those of Al and Ga do strongly. Plane-wave PAW DFT, with no zero-point terms. Learned potentials proposed the structures, r²SCAN+rVV10 converged them, and any other method is a single point on those. RPBE has no dispersion term, so can put a state that dispersion binds, as it does a large adsorbed molecule, far too high. This sort missed our check against the temperatures at which chlorosilanes and TiCl₄ begin to etch fluoride powders, which tests only an order. Over 17 cases, the energy of an atom's whole removal from one flat face in r²SCAN+rVV10 put 28 of 38 like pairs (74%) in the measured order, where the mark was 75% and chance gives 50%. Those cases rest on seven slabs, and no other ligand or sort of surface was tested. With two or more ligands on the atom, one search alone can miss a far lower form. "], "members": [{"member": "1", "note": "[Sc with 1 Cl] → [vacancy] + ScF₂Cl. Its own record lists a doubt.", "r²SCAN+rVV10": 4.63, "HSE06-D3(BJ)": 5.09, "rev-vdW-DF2": 4.37, "RPBE": 4.01, "ωB97M-V": 4.71}, {"member": "2", "note": "[Sc with 2 Cl] → [vacancy] + ScFCl₂. Its own record lists a doubt.", "r²SCAN+rVV10": 4.73, "HSE06-D3(BJ)": 5.09, "rev-vdW-DF2": 4.34, "RPBE": 3.57, "ωB97M-V": 4.82}, {"member": "3", "note": "[Sc with 3 Cl] → [vacancy] + ScCl₃. By a learned potential, the surface with 3 Cl on its Sc atom and 3 F fewer is metastable by about 0.4 eV. Its own record lists a doubt.", "r²SCAN+rVV10": 4.28, "HSE06-D3(BJ)": 4.67, "rev-vdW-DF2": 3.89, "RPBE": 2.91, "ωB97M-V": 4.34}], "agreement": {"margin": 0.03, "all methods but RPBE": {"on_each_member's_sign": {"agree": 3, "disagree": 0}, "on_each_pair's_order": {"agree": 2, "disagree": 0, "too_close_to_tell": 1}}, "all methods": {"on_each_member's_sign": {"agree": 3, "disagree": 0}, "on_each_pair's_order": {"agree": 2, "disagree": 1}}, "HSE06-D3(BJ) against r²SCAN+rVV10": {"on_each_member's_sign": {"agree": 3, "disagree": 0}, "on_each_pair's_order": {"agree": 2, "disagree": 0, "too_close_to_tell": 1}, "mean_difference": 0.403, "mean_absolute_difference_as_percent_of_the_mean_size": 8.9, "mean_absolute_difference_in_changes_between_members_as_percent_of_their_mean_size": 22.2}, "rev-vdW-DF2 against r²SCAN+rVV10": {"on_each_member's_sign": {"agree": 3, "disagree": 0}, "on_each_pair's_order": {"agree": 2, "disagree": 0, "too_close_to_tell": 1}, "mean_difference": -0.347, "mean_absolute_difference_as_percent_of_the_mean_size": 7.6, "mean_absolute_difference_in_changes_between_members_as_percent_of_their_mean_size": 28.9}, "ωB97M-V against r²SCAN+rVV10": {"on_each_member's_sign": {"agree": 3, "disagree": 0}, "on_each_pair's_order": {"agree": 3, "disagree": 0}, "mean_difference": 0.0767, "mean_absolute_difference_as_percent_of_the_mean_size": 1.7, "mean_absolute_difference_in_changes_between_members_as_percent_of_their_mean_size": 6.7}, "RPBE against r²SCAN+rVV10": {"on_each_member's_sign": {"agree": 3, "disagree": 0}, "on_each_pair's_order": {"agree": 2, "disagree": 1}, "mean_difference": -1.05, "mean_absolute_difference_as_percent_of_the_mean_size": 23.1, "mean_absolute_difference_in_changes_between_members_as_percent_of_their_mean_size": 166.7}}}, {"quantity": "the energy of the whole removal from this site, in eV", "methods_and_checks": ["A model of a step in thermal atomic layer etching. Materials and reagents are varied systematically, so this pair needn't be a known or workable etch. Each value is the energy of its equation's right side less the left, so a large positive one is a very unfavourable step. What isn't in square brackets is a gas. Each gas is the one written molecule, though some would condense or form dimers, as those of Al and Ga do strongly. Plane-wave PAW DFT, with no zero-point terms. Learned potentials proposed the structures, r²SCAN+rVV10 converged them, and any other method is a single point on those. RPBE has no dispersion term, so can put a state that dispersion binds, as it does a large adsorbed molecule, far too high. This sort missed our check against the temperatures at which chlorosilanes and TiCl₄ begin to etch fluoride powders, which tests only an order. Over 17 cases, the energy of an atom's whole removal from one flat face in r²SCAN+rVV10 put 28 of 38 like pairs (74%) in the measured order, where the mark was 75% and chance gives 50%. Those cases rest on seven slabs, and no other ligand or sort of surface was tested. With two or more ligands on the atom, one search alone can miss a far lower form. "], "members": [{"member": "1", "note": "[surface] + HCl → [vacancy] + ScF₂Cl + HF. Its own record lists a doubt.", "r²SCAN+rVV10": 4.67, "HSE06-D3(BJ)": 5.13, "rev-vdW-DF2": 4.5, "RPBE": 4.33, "ωB97M-V": 4.69}, {"member": "2", "note": "[surface] + 2 HCl → [vacancy] + ScFCl₂ + 2 HF. Its own record lists a doubt.", "r²SCAN+rVV10": 4.81, "HSE06-D3(BJ)": 5.21, "rev-vdW-DF2": 4.68, "RPBE": 4.51, "ωB97M-V": 4.83}, {"member": "3", "note": "[surface] + 3 HCl → [vacancy] + ScCl₃ + 3 HF. Its own record lists a doubt.", "r²SCAN+rVV10": 4.96, "HSE06-D3(BJ)": 5.3, "rev-vdW-DF2": 4.87, "RPBE": 4.7, "ωB97M-V": 5.0}], "agreement": {"margin": 0.03, "all methods but RPBE": {"on_each_member's_sign": {"agree": 3, "disagree": 0}, "on_each_pair's_order": {"agree": 3, "disagree": 0}}, "all methods": {"on_each_member's_sign": {"agree": 3, "disagree": 0}, "on_each_pair's_order": {"agree": 3, "disagree": 0}}, "HSE06-D3(BJ) against r²SCAN+rVV10": {"on_each_member's_sign": {"agree": 3, "disagree": 0}, "on_each_pair's_order": {"agree": 3, "disagree": 0}, "mean_difference": 0.4, "mean_absolute_difference_as_percent_of_the_mean_size": 8.3, "mean_absolute_difference_in_changes_between_members_as_percent_of_their_mean_size": 41.4}, "rev-vdW-DF2 against r²SCAN+rVV10": {"on_each_member's_sign": {"agree": 3, "disagree": 0}, "on_each_pair's_order": {"agree": 3, "disagree": 0}, "mean_difference": -0.13, "mean_absolute_difference_as_percent_of_the_mean_size": 2.7, "mean_absolute_difference_in_changes_between_members_as_percent_of_their_mean_size": 27.6}, "ωB97M-V against r²SCAN+rVV10": {"on_each_member's_sign": {"agree": 3, "disagree": 0}, "on_each_pair's_order": {"agree": 3, "disagree": 0}, "mean_difference": 0.0267, "mean_absolute_difference_as_percent_of_the_mean_size": 0.6, "mean_absolute_difference_in_changes_between_members_as_percent_of_their_mean_size": 6.9}, "RPBE against r²SCAN+rVV10": {"on_each_member's_sign": {"agree": 3, "disagree": 0}, "on_each_pair's_order": {"agree": 3, "disagree": 0}, "mean_difference": -0.3, "mean_absolute_difference_as_percent_of_the_mean_size": 6.2, "mean_absolute_difference_in_changes_between_members_as_percent_of_their_mean_size": 27.6}}}, {"quantity": "the energy of the whole removal from the bulk crystal, in eV", "methods_and_checks": ["A model of a step in thermal atomic layer etching. Materials and reagents are varied systematically, so this pair needn't be a known or workable etch. Each value is the energy of its equation's right side less the left, so a large positive one is a very unfavourable step. What isn't in square brackets is a gas. Each gas is the one written molecule, though some would condense or form dimers, as those of Al and Ga do strongly. Plane-wave PAW DFT, with no zero-point terms. Learned potentials proposed the structures, r²SCAN+rVV10 converged them, and any other method is a single point on those. RPBE has no dispersion term, so can put a state that dispersion binds, as it does a large adsorbed molecule, far too high. This sort missed our check against the temperatures at which chlorosilanes and TiCl₄ begin to etch fluoride powders, which tests only an order. Over 17 cases, the energy of an atom's whole removal from one flat face in r²SCAN+rVV10 put 28 of 38 like pairs (74%) in the measured order, where the mark was 75% and chance gives 50%. Those cases rest on seven slabs, and no other ligand or sort of surface was tested. With two or more ligands on the atom, one search alone can miss a far lower form. "], "members": [{"member": "1", "note": "[Sc's share of the crystal] + HCl → ScF₂Cl + HF. Its own record lists a doubt.", "r²SCAN+rVV10": 3.86, "HSE06-D3(BJ)": 3.75, "rev-vdW-DF2": 3.43, "RPBE": 2.62, "ωB97M-V": 3.89}, {"member": "2", "note": "[Sc's share of the crystal] + 2 HCl → ScFCl₂ + 2 HF. Its own record lists a doubt.", "r²SCAN+rVV10": 4.0, "HSE06-D3(BJ)": 3.83, "rev-vdW-DF2": 3.6, "RPBE": 2.79, "ωB97M-V": 4.03}, {"member": "3", "note": "[Sc's share of the crystal] + 3 HCl → ScCl₃ + 3 HF. Its own record lists a doubt.", "r²SCAN+rVV10": 4.16, "HSE06-D3(BJ)": 3.92, "rev-vdW-DF2": 3.79, "RPBE": 2.99, "ωB97M-V": 4.2}], "agreement": {"margin": 0.03, "all methods but RPBE": {"on_each_member's_sign": {"agree": 3, "disagree": 0}, "on_each_pair's_order": {"agree": 3, "disagree": 0}}, "all methods": {"on_each_member's_sign": {"agree": 3, "disagree": 0}, "on_each_pair's_order": {"agree": 3, "disagree": 0}}, "HSE06-D3(BJ) against r²SCAN+rVV10": {"on_each_member's_sign": {"agree": 3, "disagree": 0}, "on_each_pair's_order": {"agree": 3, "disagree": 0}, "mean_difference": -0.173, "mean_absolute_difference_as_percent_of_the_mean_size": 4.3, "mean_absolute_difference_in_changes_between_members_as_percent_of_their_mean_size": 43.3}, "rev-vdW-DF2 against r²SCAN+rVV10": {"on_each_member's_sign": {"agree": 3, "disagree": 0}, "on_each_pair's_order": {"agree": 3, "disagree": 0}, "mean_difference": -0.4, "mean_absolute_difference_as_percent_of_the_mean_size": 10.0, "mean_absolute_difference_in_changes_between_members_as_percent_of_their_mean_size": 20.0}, "ωB97M-V against r²SCAN+rVV10": {"on_each_member's_sign": {"agree": 3, "disagree": 0}, "on_each_pair's_order": {"agree": 3, "disagree": 0}, "mean_difference": 0.0333, "mean_absolute_difference_as_percent_of_the_mean_size": 0.8, "mean_absolute_difference_in_changes_between_members_as_percent_of_their_mean_size": 3.3}, "RPBE against r²SCAN+rVV10": {"on_each_member's_sign": {"agree": 3, "disagree": 0}, "on_each_pair's_order": {"agree": 3, "disagree": 0}, "mean_difference": -1.21, "mean_absolute_difference_as_percent_of_the_mean_size": 30.1, "mean_absolute_difference_in_changes_between_members_as_percent_of_their_mean_size": 23.3}}}, {"quantity": "the energy to take up the last ligand from another reagent, in eV", "methods_and_checks": ["A model of a step in thermal atomic layer etching. Materials and reagents are varied systematically, so this pair needn't be a known or workable etch. Each value is the energy of its equation's right side less the left, so a large positive one is a very unfavourable step. What isn't in square brackets is a gas. Each gas is the one written molecule, though some would condense or form dimers, as those of Al and Ga do strongly. Plane-wave PAW DFT, with no zero-point terms. Learned potentials proposed the structures, r²SCAN+rVV10 converged them, and any other method is a single point on those. RPBE has no dispersion term, so can put a state that dispersion binds, as it does a large adsorbed molecule, far too high. This sort missed our check against the temperatures at which chlorosilanes and TiCl₄ begin to etch fluoride powders, which tests only an order. Over 17 cases, the energy of an atom's whole removal from one flat face in r²SCAN+rVV10 put 28 of 38 like pairs (74%) in the measured order, where the mark was 75% and chance gives 50%. Those cases rest on seven slabs, and no other ligand or sort of surface was tested. With two or more ligands on the atom, one search alone can miss a far lower form. "], "members": [{"member": "1", "note": "[surface] + SiCl₄ → [Sc with 1 Cl] + SiFCl₃. Its own record lists a doubt.", "r²SCAN+rVV10": -0.5, "HSE06-D3(BJ)": -0.39, "rev-vdW-DF2": -0.35, "RPBE": -0.14, "ωB97M-V": -0.54}, {"member": "2", "note": "[Sc with 1 Cl] + SiCl₄ → [Sc with 2 Cl] + SiFCl₃. Its own record lists a doubt.", "r²SCAN+rVV10": -0.51, "HSE06-D3(BJ)": -0.36, "rev-vdW-DF2": -0.27, "RPBE": 0.15, "ωB97M-V": -0.49}, {"member": "3", "note": "[Sc with 2 Cl] + SiCl₄ → [Sc with 3 Cl] + SiFCl₃. By a learned potential, the surface with 3 Cl on its Sc atom and 3 F fewer is metastable by about 0.4 eV. Its own record lists a doubt.", "r²SCAN+rVV10": 0.06, "HSE06-D3(BJ)": 0.08, "rev-vdW-DF2": 0.16, "RPBE": 0.4, "ωB97M-V": 0.12}], "agreement": {"margin": 0.03, "all methods but RPBE": {"on_each_member's_sign": {"agree": 3, "disagree": 0}, "on_each_pair's_order": {"agree": 2, "disagree": 0, "too_close_to_tell": 1}}, "all methods": {"on_each_member's_sign": {"agree": 2, "disagree": 1}, "on_each_pair's_order": {"agree": 2, "disagree": 0, "too_close_to_tell": 1}}, "HSE06-D3(BJ) against r²SCAN+rVV10": {"on_each_member's_sign": {"agree": 3, "disagree": 0}, "on_each_pair's_order": {"agree": 2, "disagree": 0, "too_close_to_tell": 1}, "mean_difference": 0.0933, "mean_absolute_difference_as_percent_of_the_mean_size": 26.2, "mean_absolute_difference_in_changes_between_members_as_percent_of_their_mean_size": 22.8}, "rev-vdW-DF2 against r²SCAN+rVV10": {"on_each_member's_sign": {"agree": 3, "disagree": 0}, "on_each_pair's_order": {"agree": 2, "disagree": 0, "too_close_to_tell": 1}, "mean_difference": 0.163, "mean_absolute_difference_as_percent_of_the_mean_size": 45.8, "mean_absolute_difference_in_changes_between_members_as_percent_of_their_mean_size": 24.6}, "ωB97M-V against r²SCAN+rVV10": {"on_each_member's_sign": {"agree": 3, "disagree": 0}, "on_each_pair's_order": {"agree": 2, "disagree": 0, "too_close_to_tell": 1}, "mean_difference": 0.0133, "mean_absolute_difference_as_percent_of_the_mean_size": 11.2, "mean_absolute_difference_in_changes_between_members_as_percent_of_their_mean_size": 17.5}, "RPBE against r²SCAN+rVV10": {"on_each_member's_sign": {"agree": 2, "disagree": 1}, "on_each_pair's_order": {"agree": 2, "disagree": 0, "too_close_to_tell": 1}, "mean_difference": 0.453, "mean_absolute_difference_as_percent_of_the_mean_size": 127.1, "mean_absolute_difference_in_changes_between_members_as_percent_of_their_mean_size": 56.1}}}, {"quantity": "the energy of the whole removal from this site by that reagent, in eV", "methods_and_checks": ["A model of a step in thermal atomic layer etching. Materials and reagents are varied systematically, so this pair needn't be a known or workable etch. Each value is the energy of its equation's right side less the left, so a large positive one is a very unfavourable step. What isn't in square brackets is a gas. Each gas is the one written molecule, though some would condense or form dimers, as those of Al and Ga do strongly. Plane-wave PAW DFT, with no zero-point terms. Learned potentials proposed the structures, r²SCAN+rVV10 converged them, and any other method is a single point on those. RPBE has no dispersion term, so can put a state that dispersion binds, as it does a large adsorbed molecule, far too high. This sort missed our check against the temperatures at which chlorosilanes and TiCl₄ begin to etch fluoride powders, which tests only an order. Over 17 cases, the energy of an atom's whole removal from one flat face in r²SCAN+rVV10 put 28 of 38 like pairs (74%) in the measured order, where the mark was 75% and chance gives 50%. Those cases rest on seven slabs, and no other ligand or sort of surface was tested. With two or more ligands on the atom, one search alone can miss a far lower form. "], "members": [{"member": "1", "note": "[surface] + SiCl₄ → [vacancy] + ScF₂Cl + SiFCl₃. Its own record lists a doubt.", "r²SCAN+rVV10": 4.13, "HSE06-D3(BJ)": 4.69, "rev-vdW-DF2": 4.02, "RPBE": 3.87, "ωB97M-V": 4.17}, {"member": "2", "note": "[surface] + 2 SiCl₄ → [vacancy] + ScFCl₂ + 2 SiFCl₃. Its own record lists a doubt.", "r²SCAN+rVV10": 3.72, "HSE06-D3(BJ)": 4.34, "rev-vdW-DF2": 3.72, "RPBE": 3.58, "ωB97M-V": 3.79}, {"member": "3", "note": "[surface] + 3 SiCl₄ → [vacancy] + ScCl₃ + 3 SiFCl₃. Its own record lists a doubt.", "r²SCAN+rVV10": 3.34, "HSE06-D3(BJ)": 4.0, "rev-vdW-DF2": 3.43, "RPBE": 3.32, "ωB97M-V": 3.44}], "agreement": {"margin": 0.03, "all methods but RPBE": {"on_each_member's_sign": {"agree": 3, "disagree": 0}, "on_each_pair's_order": {"agree": 3, "disagree": 0}}, "all methods": {"on_each_member's_sign": {"agree": 3, "disagree": 0}, "on_each_pair's_order": {"agree": 3, "disagree": 0}}, "HSE06-D3(BJ) against r²SCAN+rVV10": {"on_each_member's_sign": {"agree": 3, "disagree": 0}, "on_each_pair's_order": {"agree": 3, "disagree": 0}, "mean_difference": 0.613, "mean_absolute_difference_as_percent_of_the_mean_size": 16.4, "mean_absolute_difference_in_changes_between_members_as_percent_of_their_mean_size": 12.7}, "rev-vdW-DF2 against r²SCAN+rVV10": {"on_each_member's_sign": {"agree": 3, "disagree": 0}, "on_each_pair's_order": {"agree": 3, "disagree": 0}, "mean_difference": -0.00667, "mean_absolute_difference_as_percent_of_the_mean_size": 1.8, "mean_absolute_difference_in_changes_between_members_as_percent_of_their_mean_size": 25.3}, "ωB97M-V against r²SCAN+rVV10": {"on_each_member's_sign": {"agree": 3, "disagree": 0}, "on_each_pair's_order": {"agree": 3, "disagree": 0}, "mean_difference": 0.07, "mean_absolute_difference_as_percent_of_the_mean_size": 1.9, "mean_absolute_difference_in_changes_between_members_as_percent_of_their_mean_size": 7.6}, "RPBE against r²SCAN+rVV10": {"on_each_member's_sign": {"agree": 3, "disagree": 0}, "on_each_pair's_order": {"agree": 3, "disagree": 0}, "mean_difference": -0.14, "mean_absolute_difference_as_percent_of_the_mean_size": 3.8, "mean_absolute_difference_in_changes_between_members_as_percent_of_their_mean_size": 30.4}}}]}